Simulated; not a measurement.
{"formula": "CdZn3O4", "space_group": "Pmn2_1", "property": "point defect", "of": {"defect": "N on O's site", "site": ["O", "2a", 0, 0.1585, 0.583]}, "method": {"name": "HSE06 supercell at one k-point, with the atoms held where r²SCAN left them after a search in PBEsol, and corrected for its size", "program": "VASP 6.6.1, with our DFT code for the band gap and the permittivities, and pydefect 0.10.1 for the correction"}, "notes": ["Charges from +1 to −1 were calculated, in a supercell of 64 atoms whose images lie 10.3 Å apart. There, at one mean-value k-point, away from Γ, VASP relaxed twelve defect structures with PBEsol, and then, with r²SCAN, the best at each charge that the defect held. A relaxation stops, often at its first step in the second functional, once it is predicted to gain under 4 meV more in the first or 8 meV in the second, and that gain is counted. One that runs out of steps may have up to 50 meV left. The size correction (after Kumagai and Oba) uses a static permittivity of 9.7 to 10.6 by axis. Of three sites it is on the one that is lowest at a charge of −1, by 0.14 and 0.21 eV in PBEsol. Its other charges were started only there, and on another site its levels may differ.", "Each charge's spin was chosen at a k-point that splits degenerate levels, and in PBEsol unless another came close there, so a higher one may be the true one. Only the nearest neighbours are listed, so longer bonds may be left out.", "The remaining notes are on the crystal's structure and ground state.", "The gap of an oxide of Zn, Cd, In or tetravalent Sn in r²SCAN is often half the real one."], "caution": "Some of these results are doubtful; see the notes after them.", "structure": {"cell": {"a": 6.657, "b": 5.757, "c": 5.338}, "sites": [["Cd", "2a", 0, 0.1637, 0], ["Zn", "2a", 0, 0.8226, 0.4986], ["Zn", "4b", 0.2486, 0.3361, 0.5005], ["O", "2a", 0, 0.1585, 0.583], ["O", "2a", 0, 0.8025, 0.129], ["O", "4b", 0.2325, 0.6545, 0.6319]], "relaxed_in": "r²SCAN", "starting_structure": "a calculated one from the Alexandria database"}, "values": {"host_band_gap_eV": 1.99, "stable_charges": [0, -1], "further_charges_may_be_stable": true, "transition_levels": [{"charges": "0/-1", "above_valence_band_eV": 1.36, "below_conduction_band_eV": 0.63}]}, "ground_state": {"method": "r²SCAN", "program": "our DFT code", "energy_above_hull_meV_per_atom": 25, "magnetic_order": "none"}, "notes_on_the_results": {"notes": ["VASP then ran HSE06 on four of the defect's structures and on the perfect cell, with the atoms held. Those are the states that were stable in r²SCAN or might become so, and the hybrid hasn't tested any other charge. The valence-band top is the perfect cell's highest level, moved by r²SCAN's step from its k-point to the true top, and the gap of 2.0 eV is HSE06's by our DFT code.", "A charge of +1 isn't counted, since its last carriers may belong to the host, and stay near the defect only in so small a cell. But it may be a real state of the defect.", "As the Fermi level rises through the gap, the defect's charge seems to go from +1 to 0, then −1. (+1/0) isn't settled, and came out 0.13 eV above the valence-band top and 1.85 eV below the conduction-band bottom. (0/−1) lies 1.36 eV above the valence-band top and 0.63 eV below the conduction-band bottom.", "Counting from the valence-band top, the study from r²SCAN's energies, in the same gap, has (0/−1) at 1.45 eV.", "At a charge of −1, it has 3 Zn at 1.93 Å and 1 Cd at 2.17 Å, where O had 3 Zn at 1.99 Å and 1 Cd at 2.23 Å. At a charge of 0, with one unpaired electron and 63% of the atoms' spin on one N, it has 3 Zn at 1.96 Å and 1 Cd at 2.28 Å, where O had 3 Zn at 1.99 Å and 1 Cd at 2.23 Å. At a charge of +1, with two unpaired electrons and 44% of the atoms' spin on one N, it has 3 Zn at 1.97 Å and 1 Cd at 2.30 Å, where O had 3 Zn at 1.99 Å and 1 Cd at 2.23 Å.", "At a charge of +1, HSE06 leaves a force of 0.7 eV/Å, net of any in the perfect cell, on an atom, so that state might gain up to some tenths of an eV by relaxing.", "The remaining notes are on the crystal's structure and ground state.", "Learned potentials relaxed some other structures of this formula and put them higher, and DFT didn't calculate them, so one may still be lower."], "on_the_method": {"known_error": "Only two deep acceptors' levels were checked, which were 0.06 and 0.13 eV deeper than measured."}}, "run_times": {"this_property": ["Our DFT code, r²SCAN single point (16 atoms, 48 k-points): 13 s on 4 vCPUs (Intel Xeon).", "Our DFT code, HSE06 single point (16 atoms, 90 k-points): 2.0 min on 16 vCPUs (Intel Xeon).", "Our DFT code, r²SCAN single point with band energies (16 atoms, 108 k-points, bands at 4 k-points): 26 s on 4 vCPUs (Intel Xeon).", "Our DFT code, r²SCAN DFPT Γ-point phonons, permittivity and Born charges with their ground state (16 atoms, 200 k-points, 990-point k-mesh for the density and further k-points of its own for the field's response): 4.9 min on 16 vCPUs (AMD EPYC).", "pydefect, finite-size charge corrections, 20 runs: 2 to 3 s each on 4 vCPUs (AMD EPYC), summing to 42 s.", "Its runs, timed or not, include those on the perfect crystal, and the semilocal search for the defect's structures."]}}